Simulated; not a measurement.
{"formula": "TlTaCl6", "space_group": "C2/c", "property": "relaxed structure and formation energy", "method": {"name": "r²SCAN+rVV10", "program": "our DFT code"}, "notes": ["A learned potential took the relaxation's first steps, and DFT finished it. No distortion of lower symmetry was looked for, except any that an order of spins or orbitals brings, so the crystal may be unstable against one.", "The values with spin–orbit coupling rest on a further run, with no atom moved. All the others leave it out. In our tests on six compounds, our DFT code and VASP differed by 0.01 eV per atom on average in the coupling's effect on the formation energy.", "The hull is built from a list of measured and predicted phases of these elements, in the same method. Most of those were relaxed by a learned potential and then loosely by DFT, which in a few left the potential's cell as it was.", "In our tests the cohesive energies of 22 transition metals missed by 0.4 eV per atom on average, and a compound carries its elements' errors in proportion.", "Without spin–orbit coupling, which lowers free atoms of Tl, Pb, Bi and Po, the cohesive energy is too high.", "A label such as Cl1 counts that element's sites, in the structure's order.", "The formation energy is relative to hcp Tl, bcc Ta and Cl₂ molecules.", "Our list of phases has no other structure of this formula, so none was compared.", "The gap of a halide in r²SCAN+rVV10 is typically 25 to 35% too narrow, by our tests."], "structure": {"cell": {"a": 11.708, "b": 6.103, "c": 11.786, "beta": 101.19}, "sites": [["Tl", "4e", 0, 0.0849, 0.25], ["Ta", "4c", 0.25, 0.25, 0], ["Cl", "8f", 0.0768, 0.4017, 0.8936], ["Cl", "8f", 0.1454, 0.0654, 0.5332], ["Cl", "8f", 0.2121, 0.4091, 0.171]], "relaxed_in": "r²SCAN+rVV10", "before_relaxation": {"source": "a calculated one from the Materials Project", "space_group": "C2/c", "cell": {"a": 11.89, "b": 6.263, "c": 11.998, "beta": 101.6}, "sites": [["Tl", "4e", 0, 0.0806, 0.25], ["Ta", "4c", 0.25, 0.25, 0], ["Cl", "8f", 0.0788, 0.3963, 0.8936], ["Cl", "8f", 0.1475, 0.0587, 0.5324], ["Cl", "8f", 0.2121, 0.4058, 0.1678]]}}, "values": {"formation_energy_eV_per_atom": -1.597, "energy_above_hull_meV_per_atom": 0, "cohesive_energy_eV_per_atom": 3.92, "band_gap_eV": 2.96, "gap_is_direct": false, "least_direct_gap_eV": 2.99, "density_g_per_cm3": 4.81, "volume_Å3_per_atom": 25.82, "magnetic_order": "none", "formation_energy_with_spin_orbit_eV_per_atom": -1.571, "band_gap_with_spin_orbit_eV": 2.9, "least_direct_gap_with_spin_orbit_eV": 2.9, "dimensions_of_bonding": 3, "is_polar": false, "nearest_neighbours_Å": {"Ta–Cl": 2.36, "Tl–Cl": 3.44}, "neighbours": {"Tl": "12 Cl at 3.44 to 3.59 Å [TlCl₁₂ anticuboctahedron]", "Ta": "6 Cl at 2.36 Å [TaCl₆ octahedron]", "Cl1": "1 Ta at 2.36 Å and 2 Tl at 3.45 and 3.59 Å", "Cl2": "1 Ta at 2.36 Å and 2 Tl at 3.44 and 3.46 Å", "Cl3": "1 Ta at 2.36 Å and 2 Tl at 3.44 and 3.49 Å"}, "lowest_mixture_of_other_formulas": [{"formula": "TaCl5", "space_group": "C2/m", "share_of_atoms": 0.75, "formation_energy_eV_per_atom": -1.654, "structure_is_from": "the Materials Project"}, {"formula": "TlCl", "space_group": "Pm-3m", "share_of_atoms": 0.25, "formation_energy_eV_per_atom": -1.214, "structure_is_from": "the Materials Project"}], "energy_above_that_mixture_meV_per_atom": -53}, "notes_on_the_results": {"notes": ["Through its 12 Cl, Tl shares faces with 2 Ta, edges with 4 Tl and 2 Ta, and corners with 4 Tl and 2 Ta. Through its 6 Cl, Ta shares faces with 2 Tl, edges with 2 Tl, and corners with 2 Tl.", "No moments survive from a start with parallel spins.", "The band gap is indirect, from a point near k = (0.28, 0.34, −0.36) to Γ. The least direct gap lies at Γ. Here k is in the reciprocal axes of the conventional cell."], "on_the_method": {"known_error": "On compounds with a large volume per atom in our tests, it missed measured formation enthalpies by 0.06 eV per atom and volumes by 1.7% on average. Its competing phases and elements may have used any of our builds. Put on one zero, their energies agreed within 0.13 meV per atom in nine of ten, but about one magnetic run in fifty ended in another state."}}, "run_times": {"relaxation_and_ground_state": ["The learned potential PET-MAD, first guess at the structure, which DFT may not use (16 atoms): 11 s on 4 vCPUs (AMD EPYC).", "Our DFT code, r²SCAN+rVV10 single point (16 atoms, 24 k-points, spin-polarised): 4 s on 16 vCPUs (AMD EPYC).", "Our DFT code, r²SCAN+rVV10 single point (16 atoms, 16 k-points): 11 s on 4 vCPUs (Intel Xeon).", "Our DFT code, r²SCAN+rVV10 relaxation, 2 runs (16 atoms): 6 s (24 k-points, 6 steps) and 7 s (98 k-points, 2 steps) on 16 vCPUs (AMD EPYC).", "Our DFT code, r²SCAN+rVV10 single point with band energies, 3 runs (16 atoms, 24 k-points): from 6 s (bands at 15 k-points) to 12 s (bands at 20 k-points) on 16 vCPUs, summing to 28 s.", "Our DFT code, r²SCAN+rVV10+SOC single point with band energies (16 atoms, 16 k-points, bands at 13 k-points): 10 s on 16 vCPUs (AMD EPYC).", "Together these used 16 vCPU-minutes."]}}